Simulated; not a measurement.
{"property": "capture of carriers at a defect's level", "host": "wurtzite AlN", "formula": "AlN", "space_group": "P6_3mc", "defect": "O on a site of N next to a vacancy of N", "symbol": "O_N–v_N", "level": "(+2/+1)", "series": ["Capture at the levels of O_N–v_N in wurtzite AlN", "Capture at the (+2/+1) level of O_N in wurtzite AlN, alone and with a neighbouring defect", "Capture at the (+2/+1) level of v_N in wurtzite AlN, alone and with a neighbouring defect"], "method": "Every value is calculated by DFT, and not measured, in our plane-wave PAW DFT code. Each is under its method's name: the screened hybrid HSE06; DD-r²SCAN, which is r²SCAN with a share of 1/ε∞ = 0.236 of unscreened exact exchange; the middle-range hybrid HISS; or plain r²SCAN, whose gap is too narrow. The cell has 160 sites, on r²SCAN's lattice, with one mean-value k-point and smooth cutoffs centred on 510 eV (HSE06 and HISS) and 540 eV (DD-r²SCAN and r²SCAN). Each charge's start came from a search of many sites, shapes and spins in r²SCAN and HSE06, on an earlier build. HSE06 relaxed those starts. To find two states that a downhill path joins, one charge's structure is then given the other charge and relaxed. Each method relaxed both states at those spins, and followed each along the line through the minima, with closed shells kept unpolarised. Lower electronic states were searched for at both minima's structures, and not at the other points. The points take a looser SCF tolerance than the default, which moved a test's energy by under 0.2 meV. Where the carrier leaves its orbital on the defect, the difference of the two curves is extended as a straight line. Levels have Kumagai and Oba's correction (Phys. Rev. B 89, 195205), and count from that method's own band edges. The ions beyond the cell are added, as a second vibration that a point charge displaces, to the relaxation energies, Huang–Rhys factors, light, barriers and cross-sections. Cross-sections follow Alkauskas, Yan and Van de Walle (Phys. Rev. B 90, 075202), on each method's anharmonic curves. All take HSE06's electron–phonon coupling with the bands within 26 meV of the edge, uncorrected for the cell's charge, and a point charge's Sommerfeld factor at HSE06's harmonic mean mass. That analysis is by our own code. There is no spin–orbit coupling, dispersion term, vibrational entropy or narrowing of the gap by vibrations.", "lab_check": {"result": "This kind missed most of the marks that were set before it was compared with measurements. Only its levels passed. The figures are HSE06's, mostly for Si, Ge and GaN, and no gate oxide or silicon nitride was checked.", "levels": "Passed in HSE06 and DD-r²SCAN, and missed in the other two. 55 of 57 were found, and missed by 0.13 eV on average (10% of the gap), and by up to 0.67. DD-r²SCAN's missed by 0.13, HISS's by 0.18 and r²SCAN's by 0.28. Differences within a host missed by 0.14 eV, which is 90% of their mean size, though those over 0.2 eV had the right sign in 93% of pairs. The only three in oxides (Ga₂O₃ and ZnO) were all about 0.4 eV too shallow (34 to 71% of their depth). HSE06's gaps of GaN and AlN are 8% too narrow, and the other hybrids' 5 to 16% too wide. Oxides' gaps may be further off.", "relaxation_energies": "Missed. 20 were too large by 0.17 eV on average (53% of the measured mean), as an offset and not a factor, and the other hybrids' were larger still. In GaN about 0.07 eV of that comes from how the measured ones are defined. Changes within a host were good to 28%, and those over 0.1 eV had the right sign in 96% of pairs. Ten phonon energies were 37% too low, largely as they leave out the ions beyond the cell.", "light": "Missed. All 16 energies were too low, by 0.45 eV on average (17%; DD-r²SCAN's missed by 12% and HISS's by 11%) and by up to 1.3 in ZnO, though changes over 0.2 eV within a host all had the right sign. Ten widths in GaN were within 11% on average, but their order was unreliable.", "cross_sections": "Missed badly. 30 of 44 got a value. The 16 that release under three times their relaxation energy were off by a median factor of 10, and by up to 10⁵. The other 14 were off by a median factor of about 6,000, and by up to 10¹⁰ or more, nearly all too low, as were all 7 at attractive centres.", "barriers": "Missed. The cross-sections' own had a value for only 11, which missed by 0.02 eV on average, or as much as their size. Of the 16 classical barriers on the curves, 8 were under 0.1 eV, and the rest were 0.12 to 2.3 eV. So a high barrier or a small cross-section here doesn't show that the real capture is slow."}, "known_error": "A random sample, of 69 levels of 25 defects, was repeated in HSE06 in a cell about twice as large, at one k-point. In gaps over 2 eV the levels moved by 0.3% of the gap on average, the relaxation energies by 1.5% of their mean and the barriers by 5% of theirs. In narrower gaps those were 1.3%, 7% and 27%, the last mostly in a few cases. Cross-sections typically moved under twofold, but at worst by over 10⁵ (in Ge). By the later, fuller set of those repeats, about one in nine distances between the minima, and one in seven Huang–Rhys factors, moved by 10% or more. Searching 26 crossings in all coordinates changed their barriers by about 20% of their mean, and lowered 5 by over 0.1 eV. In a small cell, VASP's HSE06 repeated 172 sums of the two relaxation energies to 0.3% of their mean in the wider gaps, and to 0.5% in the narrower. In one more it ended in another electronic state, and was 55% higher. A barrier that rests on an extended curve is rough. Searching 61 defects again, with three times the random moves, found a lower state at 7 of their 183 stable charges (4%).", "definitions": "Q is the mass-weighted distance along the straight line from the higher charge's minimum (x = 0) to the lower's (x = 1). A charge's relaxation energy is its energy at the other's structure above its own minimum. Its phonon energy is from the cell's curvature along Q about that minimum, and its Huang–Rhys factor counts the phonons in its relaxation. A barrier on the curves is the least classical energy at which the two states meet, with the carrier at its band's edge. Tunnelling or a crossing off the line can make a real activation energy far lower, and a repulsive centre's field adds to it. Marcus's is (released − λ)²/4λ, for the mean relaxation energy λ, where the two are within twofold. A capture is inverted if it releases more than the final charge's relaxation energy. Light's energies are vertical ones, between the level and that band's edge. They're given where they lie in the gap and both charges keep the carrier on the defect, and don't show that it glows. A width is at half height, for a Gaussian. It takes one vibration along the line for all those in the cell, and so is narrower than they would give wherever soft and stiff ones both take part. A cross-section is for direct capture by many phonons alone, into one final structure, and is the coefficient over √(3kT/m), with the density-of-states mass. It leaves out capture through excited or hydrogen-like states, other vibrations, Auger capture and light, so a real one can be far larger. The carrier is taken to be in its band, though many oxides trap holes by themselves. A host's atom between the sites, with an empty site beside it, has sometimes just swung aside by about 1 Å, with its bonds whole. A small v is a vacancy.", "notes_with_values_in_HSE06_unless_they_name_another_method": ["Some of these results are doubtful; see the notes after them."], "band_gap_eV": {"HSE06": 5.59, "DD-r²SCAN": 6.65, "HISS": 6.62, "r²SCAN": 4.91}, "level_above_valence_band_eV": {"HSE06": 3.52, "DD-r²SCAN": 4.02, "HISS": 4.11, "r²SCAN": 2.9}, "distance_between_the_minima_u½Å": {"HSE06": 1.69, "DD-r²SCAN": 1.7, "HISS": 1.72, "r²SCAN": 1.68}, "longest_move_of_an_atom_Å": {"HSE06": 0.15, "DD-r²SCAN": 0.15, "HISS": 0.15, "r²SCAN": 0.15}, "part_of_each_relaxation_energy_from_ions_beyond_the_cell_eV": 0.2, "states": [{"charge": 2, "net_spin_μB": 0, "structure_in_HSE06": "One O lies on a 4-fold site of N, with 4 Al at 1.93 to 1.97 Å. A 4-fold site of N is empty, 3.10 Å from the O.", "relaxation_energy_eV": {"HSE06": 0.94, "DD-r²SCAN": 0.99, "HISS": 1.02, "r²SCAN": 0.92}, "phonon_energy_meV": {"HSE06": 46, "DD-r²SCAN": 47, "HISS": 48, "r²SCAN": 46}, "Huang_Rhys_factor": {"HSE06": 18.0, "DD-r²SCAN": 18.0, "HISS": 19.0, "r²SCAN": 18.0}}, {"charge": 1, "net_spin_μB": 1, "structure_in_HSE06": "One O lies on a 4-fold site of N, with 4 Al at 1.89 to 1.99 Å. A 4-fold site of N is empty, 3.23 Å from the O.", "relaxation_energy_eV": {"HSE06": 0.88, "DD-r²SCAN": 0.94, "HISS": 0.97, "r²SCAN": 0.88}, "phonon_energy_meV": {"HSE06": 48, "DD-r²SCAN": 49, "HISS": 49, "r²SCAN": 48}, "Huang_Rhys_factor": {"HSE06": 16.0, "DD-r²SCAN": 17.0, "HISS": 17.0, "r²SCAN": 16.0}}], "electron_capture": {"reaction": "O_N–v_N(+2) + e⁻ → O_N–v_N(+1)", "centre": "attractive", "energy_released_eV": {"HSE06": 2.07, "DD-r²SCAN": 2.62, "HISS": 2.51, "r²SCAN": 2.0}, "barrier_rests_on_an_extended_curve_in": "HSE06, DD-r²SCAN, HISS and r²SCAN", "Marcus's_barrier_eV": {"HSE06": 0.37, "DD-r²SCAN": 0.71, "HISS": 0.58, "r²SCAN": 0.34}, "emitted_light_eV": {"HSE06": 1.19, "DD-r²SCAN": 1.68, "HISS": 1.54, "r²SCAN": 1.12}, "its_width_at_0_K_eV": {"HSE06": 0.5, "DD-r²SCAN": 0.52, "HISS": 0.53, "r²SCAN": 0.5}, "absorbed_light_that_frees_the_carrier_eV": {"HSE06": 3.01, "DD-r²SCAN": 3.61, "HISS": 3.53, "r²SCAN": 2.93}, "doubts_on_the_cross_section": "With the coupling at O_N–v_N(+2) instead, HSE06 gives 1.4e-17 cm². An attractive centre often captures much faster through its hydrogen-like states.", "direct_multiphonon_cross_section_at_300_K_cm²": {"HSE06": 1.1e-18, "DD-r²SCAN": 2e-21, "HISS": 1.8e-20, "r²SCAN": 2.4e-18}, "its_range_among_the_hybrids_in_decades": 2.7, "in_HSE06": {"coupling_eV_per_u½Å": 0.0084, "coupling_taken_at": "O_N–v_N(+1)", "Sommerfeld_factor_at_300_K": 22.0, "coefficient_at_300_K_cm³_per_s": 2.3e-11, "cross_section_cm²": {"150 K": 8.8e-19, "450 K": 2.1e-18}, "its_activation_energy_near_300_K_eV": 0.03}}, "hole_capture": {"reaction": "O_N–v_N(+1) + h⁺ → O_N–v_N(+2)", "centre": "repulsive", "energy_released_eV": {"HSE06": 3.52, "DD-r²SCAN": 4.02, "HISS": 4.11, "r²SCAN": 2.9}, "barrier_on_the_curves_eV": {"DD-r²SCAN": "over 2.5", "HISS": "over 2.5"}, "Marcus's_barrier_eV": {"HSE06": 1.87, "DD-r²SCAN": 2.42, "HISS": 2.43, "r²SCAN": 1.1}, "emitted_light_eV": {"HSE06": 2.58, "DD-r²SCAN": 3.04, "HISS": 3.09, "r²SCAN": 1.98}, "its_width_at_0_K_eV": {"HSE06": 0.56, "DD-r²SCAN": 0.58, "HISS": 0.59, "r²SCAN": 0.56}, "absorbed_light_that_frees_the_carrier_eV": {"HSE06": 4.4, "DD-r²SCAN": 4.97, "HISS": 5.08, "r²SCAN": 3.78}, "doubts_on_the_cross_section": "In HSE06 the capture releases over three times its relaxation energy, where one vibration gives far too little, and other routes usually take over.", "direct_multiphonon_cross_section_at_300_K_cm²": {"HSE06": "under 1e-24", "DD-r²SCAN": "under 1e-24", "HISS": "under 1e-24", "r²SCAN": "under 1e-24"}, "in_HSE06": {"coupling_eV_per_u½Å": 0.0049, "coupling_taken_at": "O_N–v_N(+2)", "Sommerfeld_factor_at_300_K": 0.0011}}, "agreement_between_methods": {"the_level_lies": {"in the gap's upper half": "HSE06, DD-r²SCAN, HISS and r²SCAN"}, "the_lower_barrier_on_the_curves_is": {"the electron's": "HSE06, DD-r²SCAN, HISS and r²SCAN"}, "the_electron's_capture_is": {"inverted": "HSE06, DD-r²SCAN, HISS and r²SCAN"}, "the_hole's_capture_is": {"inverted": "HSE06, DD-r²SCAN, HISS and r²SCAN"}, "range_of_λ_among_the_hybrids_as_percent_of_its_mean": 9}, "atoms_in_HSE06": {"orbital_that_takes_the_carrier": "By Löwdin's projections at x = 0.5 and one k-point, which can make like atoms differ, it has 22% on Al1 (mostly p), 21% on Al6 (mostly p), 10% on Al3 (mostly p) and 7% on Al7 (mostly p), and 3% on the half of the atoms that is furthest from the defect.", "bonds_and_near_distances_that_change_most_Å_from_+2_to_+1": ["Al3–Al1 3.148 → 2.905", "Al7–Al6 3.256 → 3.031", "Al7–Al3 3.229 → 3.051", "Al5–O1 1.974 → 1.891", "N4–Al3 1.857 → 1.922", "Al1–O1 1.934 → 1.991", "N3–Al1 1.851 → 1.908", "N2–Al8 1.928 → 1.883", "Al6–N1 1.865 → 1.909"], "shortest_distances_between_a_vacancy's_neighbours_Å": ["Al–Al 3.15 → 2.90 (3.11 in the perfect crystal)", "Al–Al 3.16 → 3.05 (3.07 in the perfect crystal)", "Al–Al 3.14 → 3.13 (3.11 in the perfect crystal)", "Al–Al 3.23 → 3.05 (3.07 in the perfect crystal)", "Al–Al 3.26 → 3.03 (3.07 in the perfect crystal)", "Al–Al 3.24 → 3.16 (3.11 in the perfect crystal)"], "columns": "atom | place at x = 0, in Å from the defect's middle | move to x = 1, in Å | moments at x = 0 and 1, in μB | Bader charges likewise", "nearest_atoms": ["O1 | -0.78 -1.34 -0.01 | -0.06 -0.11 -0.02 | 0.00 0.05 | -1.79 -1.82", "Al1 | 0.81 -0.42 0.59 | -0.11 0.05 0.02 | 0.00 0.19 | 1.51 1.46", "Al2 | -2.39 -0.43 0.61 | 0.02 0.01 -0.01 | 0.00 0.04 | 2.49 2.49", "Al3 | -0.83 2.27 0.62 | 0.05 -0.13 -0.02 | 0.00 0.12 | 2.19 2.20", "Al4 | -0.79 -1.36 -1.98 | 0.00 0.00 0.02 | 0.00 0.01 | 2.49 2.49", "Al5 | -0.78 -3.21 0.61 | -0.01 -0.02 -0.01 | 0.00 0.01 | 2.49 2.49", "Al6 | 2.41 2.28 0.63 | -0.04 0.00 -0.07 | 0.00 0.15 | 2.25 1.84", "Al7 | 0.78 1.34 -2.03 | 0.05 0.04 0.14 | 0.00 0.09 | 2.30 2.09", "N1 | 2.32 2.23 2.49 | 0.00 0.00 -0.03 | 0.00 0.01 | -2.48 -2.48", "N2 | -2.31 1.32 0.00 | -0.07 0.01 -0.01 | 0.00 0.05 | -2.48 -2.51", "N3 | 2.31 -1.33 0.00 | -0.05 0.03 0.02 | 0.00 0.00 | -2.48 -2.48", "N4 | -0.77 4.02 0.00 | 0.01 -0.05 0.02 | 0.00 0.01 | -2.48 -2.48", "Al8 | -3.89 2.24 0.60 | -0.01 0.00 0.00 | 0.00 0.01 | 2.48 2.48"]}, "curves_in_HSE06": {"columns": "x | Q in u½Å | the cell's energy in eV above its own minimum, of O_N–v_N(+2) | of O_N–v_N(+1). Brackets mark a point that the curve leaves out, as one charge's electrons are changing their state there or before it, and a dash one that wasn't obtained.", "points": ["-1.96 | -3.30 | 2.593 | –", "-1.42 | -2.40 | 1.394 | –", "-0.92 | -1.56 | 0.595 | –", "-0.44 | -0.74 | 0.137 | (1.224)", "0.00 | 0.00 | 0.000 | 0.685", "0.25 | 0.42 | 0.045 | 0.404", "0.50 | 0.84 | 0.182 | 0.185", "0.75 | 1.27 | 0.412 | 0.047", "1.00 | 1.69 | 0.737 | 0.000", "1.43 | 2.42 | 1.527 | 0.149", "1.86 | 3.15 | 2.610 | 0.610", "2.30 | 3.88 | 3.999 | 1.410", "2.74 | 4.63 | 5.751 | 2.611"]}, "host_crystal": {"primitive_cell_Å": ["3.1071 0.0000 0.0000", "-1.5536 2.6908 0.0000", "0.0000 0.0000 4.9789"], "supercell_matrix": [[-4, 0, 0], [1, -2, 2], [2, 5, 0]], "nearest_image_Å": 12.4, "means_over_directions_in_r²SCAN": {"optical_permittivity": 4.24, "static_permittivity": 8.23, "mean_longitudinal_optical_phonon_meV": 113}, "masses_of_one_band_and_valley_in_HSE06": {"electron": {"density_of_states": 0.3, "harmonic_mean": 0.3}, "hole": {"density_of_states": 1.6, "harmonic_mean": 0.64}}}, "notes_on_the_results": {"notes_with_values_in_HSE06_unless_they_name_another_method": ["This O_N–v_N(+1) lies 0.03 eV above the lowest that was found at that charge. The level between the two charges' lowest states is at 3.49 eV from the valence band's edge.", "In the search for starts this pair at +2 lay above its separated parts at every Fermi level, so there it isn't bound, and would last only while they can't move.", "When the lowest O_N–v_N(+1) was given a hole, it relaxed to a state 0.06 eV above the lowest O_N–v_N(+2)."]}, "run_times": ["HSE06 relaxation and search for lower electronic states in our DFT code, 4 runs (159 atoms): 16 to 24 s each on one H100.", "HSE06 in our DFT code: both charges' relaxations, the points of both curves, and the searches for lower electronic states (159 atoms): 102 s on one H100.", "HSE06 relaxation of the perfect supercell, and band edges in the primitive cell, in our DFT code (160 atoms): 10 s on one H200.", "HSE06 electron–phonon couplings with the band edges in our DFT code (159 atoms): 95 s on one H100.", "DD-r²SCAN in our DFT code: both charges' relaxations, the points of both curves, and the searches for lower electronic states (159 atoms): 138 s on one H100.", "DD-r²SCAN relaxation of the perfect supercell, and band edges in the primitive cell, in our DFT code (160 atoms): 15 s on one H200.", "HISS in our DFT code: both charges' relaxations, the points of both curves, and the searches for lower electronic states (159 atoms): 145 s on one H100.", "HISS relaxation of the perfect supercell, and band edges in the primitive cell, in our DFT code (160 atoms): 26 s on one H200.", "r²SCAN in our DFT code: both charges' relaxations, the points of both curves, and the searches for lower electronic states (159 atoms): 468 s on 32 vCPUs (AMD EPYC 9755).", "r²SCAN relaxation of the perfect supercell, and band edges in the primitive cell, in our DFT code (160 atoms): 20 s on one H200."]}